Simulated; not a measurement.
{"property": "core-level binding energies and their shifts (XPS)", "surface": "β-Si₃N₄(0001) with 6.0 NH₂ and 6.0 NH per nm²", "species": "What this step leaves on the surface.", "step": "Later ligand exchange, on β-Si₃N₄(0001) with 6.0 NH₂ and 6.0 NH per nm²: first Hf(NEtMe)₄ binds at N–H and loses NEtMe as HNEtMe; and in this step the grafted group loses NEtMe as HNEtMe to another N–H", "equation": "N–H* + N–Hf(NEtMe)₃* → (N)₂Hf(NEtMe)₂* + HNEtMe", "notation": "A star marks what is bound to the surface. The atoms before a grafted atom count the surface's hydrogens that its ligands have taken, and it may be bonded to more. NEtMe is ethylmethylamido.", "molecules": ["Hf(NEtMe)₄, tetrakis(ethylmethylamido)hafnium (TEMAH)", "HNEtMe, ethylmethylamine"], "structure_from": "r²SCAN+rVV10 in our DFT code relaxed it, after a search with a learned potential. In that functional the step's energy is +0.34 eV, where a negative one is downhill. That doesn't show that the step occurs, and the product may have lower forms.", "series": ["Core levels after a step on several surfaces: first Hf(NEtMe)₄ binds at X–H and loses NEtMe as HNEtMe; and in this step the grafted group loses NEtMe as HNEtMe to another X–H, changing the surface", "Core levels after a step on β-Si₃N₄(0001) with 6.0 NH₂ and 6.0 NH per nm²: first HfL₄ binds at N–H and loses L as HL; and in this step the grafted group loses L as HL to another N–H, changing the ligand L", "Core levels after a step on β-Si₃N₄(0001) with 6.0 NH₂ and 6.0 NH per nm²: Hf(NEtMe)₄ loses one NEtMe after another, the first as it arrives from the gas, changing the number of ligands already lost"], "slab": "The slab was cut from the bulk crystal, with five atomic planes. Its lowest layers are held at the bulk's places, and their cut bonds are capped with H. Its top was annealed with the learned potential PET-MAD-S 1.6, and r²SCAN+rVV10 then chose among several forms. Here its cell has 45 Si, 71 N, 59 H, Hf and 6 C in all, on 1.50 nm², which makes 0.67 of the added species per nm². The crystal's own narrow channels run straight through the slab, to its held back.", "definition": "A binding energy is the energy that takes one electron out of that atom's core shell, with the other electrons relaxed and the nuclei held, as in the main line of an X-ray photoelectron spectrum (XPS). It counts from the clean face's vacuum level, with the substrate's own lines held where they are on the clean face, as spectra are aligned in practice. A measured spectrum counts from the sample's Fermi level, and so lies several eV lower, so it's the distances between the lines here, the substrate's included, that compare with one. A shift is this line less the other, so that a positive one is a higher binding energy. Its initial-state part is the change in the depth of the shell's Kohn–Sham level without a hole, and its final-state part is the rest, which is negative where the hole is better screened. Satellites, multiplets and vibrations are left out.", "method": "Plane-wave PAW DFT in VASP 6.6.1, in r²SCAN, HSE06 and PBEsol, all on that one structure, with a cutoff of 450 eV, real-space projectors, Gaussian smearing of 0.05 eV, the Γ point, and the Coulomb kernel cut off across the vacuum. The PAW files are Si_GW, N_GW, H, Hf_sv_GW and C. Each energy is the difference of two self-consistent total energies, with and without the hole (ΔSCF). The hole is spherical and has no spin, and the rest of the core is frozen. The runs have no spin. The electron leaves the slab. Our own classical correction turns the thin slab, with a hole in every cell, into a thick solid with one hole. It treats the hole as a charge in a layered dielectric (after Komsa and Pasquarello, Phys. Rev. Lett. 110, 095505, 2013), whose permittivity is the slab's own answer to a field in r²SCAN. With a hole the bands' fillings are held, with few or no empty bands, so VASP's warnings of too few bands and of their order are expected. The energy is minimised until a step gains under 3 meV, or for at most 16 steps (twice, if those still gain over 30), in PBEsol from the ground state's orbitals, and then in each other functional from the last one's. That aims at the state which grows out of the ground state, though where the hole pulls an empty level down, electrons can drift into it. Charges are Bader's, from critic2, and count the hole's own. They're only a rough guide to a shift, since a hole makes its atom's basin swell, and the border between two atoms of one element moves easily. So a species' gain of Bader electrons overstates what the hole draws from the slab, most of all where its atom is bonded to the surface. A bond here is a distance within about 0.4 Å of the sum of two covalent radii.", "scale": "The calculation gives only differences, so each functional is made to match one measured line of each element, which no shift depends on: Hf 4f7/2 at 14.2 eV from the Fermi level in hafnium (as given by the X-Ray Data Booklet), with HSE06 made to match r²SCAN on HfCl4 gas instead; N 1s at 405.52 eV in NH3 gas (as given by Jana and Herbert, 2023); C 1s at 290.84 eV in CH4 gas (as given by Wang and Chong, 2025); Si 2p3/2 at 107.1 eV in SiH4 gas (our estimate from the 107.3 eV that Ozaki et al., 2016 give for Si 2p, which we take for the doublet's centre). ", "known_errors": "Our lab check was on OH, water and small molecules on oxides, half of them on TiO₂. r²SCAN missed 14 measured shifts between two lines of one element in one sample by 0.30 eV on average, or 11% of their mean size (HSE06 by 0.31 eV and PBEsol by 0.29 eV), and by 1.1 at most, and had the right sign in 14 of the 14 of 0.2 eV or more. It missed 4 distances between lines of unlike elements by 0.34 eV on average, or 0.16% (HSE06 by 0.26 eV and PBEsol by 0.53 eV), and by 0.5 at most. That met our own marks. It had no case like this one, with such a species on this sort of substrate, so these values' errors may be larger. A transition metal's own line in a compound is less sure: r²SCAN missed 6 measured shifts of Ti, Cr, Fe and Co between gases by 0.45 eV on average, or 18% (HSE06 by 0.30 eV). The scale of Hf is set in a metallic crystal, and carries over to other materials less well. On such scales r²SCAN's binding energies of gases were off from measurements by -0.1 to +0.1 eV for Sn, -1.2 to -0.3 eV for Ti, -1.1 to -0.3 eV for Cr, +0.3 to +0.4 eV for Fe and +0.2 to +0.9 eV for Co (at most 0.3%), and no other element was tested. A distance between such a line and another element's has that error too, and shifts between like compounds should be surer. On the molecules by which we chose the PAW files, r²SCAN's shifts differed on average from those of all-electron PySCF, whose whole core relaxes, by 0.04 eV for Hf (2%; 3 molecules; 0.25 eV in the final-state part alone), 0.04 eV for N (1%; 8 molecules; 0.02 eV in the final-state part alone), 0.05 eV for C (1%; 10 molecules; 0.03 eV in the final-state part alone) and 0.18 eV for Si (7%; 6 molecules; 0.11 eV in the final-state part alone). In tests on a few insulators and semiconductors, a line moved by 0.03 eV on average and 0.16 at most with the holes twice as far apart, at the same coverage (21 holes, in PBEsol); by 0.03 eV on average and 0.10 at most with a thicker slab (9 holes, in PBEsol); by 0.01 eV on average and 0.08 at most with a finer k-mesh (15 holes, in PBEsol); by 0.03 eV on average and 0.13 at most with a cutoff of 600 eV and exact projectors (9 holes, in r²SCAN). Between our thin slabs of one compound, the distance of the substrate's own lines from each other varies by up to about 0.4 eV (0.7 in SrTiO₃). No shift of a surface species from a free molecule was checked against measurements, and such a one also has the error of the face's vacuum level. The lines are for this coverage, and include the field of the species in the other cells. In three PBEsol tests outside metals, a quarter of the coverage moved a line by 0.14 to 0.37 eV, or 14 to 27% of the species' change to the vacuum level. A line also depends on its structure: bonds 0.02 Å shorter moved one molecule's Hf 4f by 0.22 eV.", "substrate": {"about": "Its own lines are of a hole on one atom near the clean slab's middle, which is only 4 Å under its outermost atoms, moved by their initial-state shifts to the mean of that element's atoms there.", "binding_energy_eV": {"Si 2p3/2": {"r²SCAN": 104.67, "HSE06": 104.68, "PBEsol": 104.55}, "N 1s": {"r²SCAN": 400.42, "HSE06": 400.44, "PBEsol": 400.55}}, "standard_deviation_of_those_atoms'_levels_in_r²SCAN_eV": {"Si": 0.05, "N": 0.1}, "electronic_permittivity_in_the_slab's_middle_in_r²SCAN": 4.1, "change_of_the_vacuum_level_from_the_clean_face's_in_r²SCAN_eV": 0.29}, "lines": [{"line": "Hf 4f7/2", "atom": "Hf1", "which_is": "Hf in C6H16HfN2, bonded to 2 N, and to 3 N of the surface", "atoms_like_it_with_itself": 1, "bond_lengths_ang": {"N": [2.05, 2.06], "surface N": [2.1, 2.11, 2.49]}, "height_over_the_clean_face's_outermost_heavy_atom_ang": 1.1, "binding_energy_eV": {"r²SCAN": 19.23, "HSE06": 19.19, "PBEsol": 18.93}, "shifts": [{"from": "free Hf(NEtMe)4's Hf bonded to 4 N", "eV": {"r²SCAN": -0.9, "HSE06": -0.93, "PBEsol": -0.93}, "initial-state_part_in_r²SCAN_eV": -0.07, "final-state_part_in_r²SCAN_eV": -0.83}], "in_r²SCAN": {"bader_charge_without_and_with_the_hole_e": [2.36, 2.36], "species'_gain_of_bader_electrons_with_the_hole": 0.5, "correction_for_the_hole's_images_already_included_eV": 2.32}}, {"line": "N 1s", "atom": "N2", "which_is": "N in C6H16HfN2, bonded to 2 C and Hf", "atoms_like_it_with_itself": 2, "bond_lengths_ang": {"C": [1.45, 1.45], "Hf": [2.05]}, "height_over_the_clean_face's_outermost_heavy_atom_ang": 2.3, "binding_energy_eV": {"r²SCAN": 401.48, "HSE06": 401.49, "PBEsol": 401.65}, "shifts": [{"from": "the substrate's own line", "eV": {"r²SCAN": 1.06, "HSE06": 1.05, "PBEsol": 1.1}, "initial-state_part_in_r²SCAN_eV": 0.78, "final-state_part_in_r²SCAN_eV": 0.28}, {"from": "free Hf(NEtMe)4's N bonded to 2 C and Hf", "eV": {"r²SCAN": -1.27, "HSE06": -1.32, "PBEsol": -1.28}, "initial-state_part_in_r²SCAN_eV": -0.5, "final-state_part_in_r²SCAN_eV": -0.77}], "in_r²SCAN": {"bader_charge_without_and_with_the_hole_e": [-1.29, -1.2], "species'_gain_of_bader_electrons_with_the_hole": 0.19, "range_of_the_like_atoms'_initial-state_shifts_from_this_one_eV": [0.0, 0.19], "correction_for_the_hole's_images_already_included_eV": 2.45}}, {"line": "C 1s", "atom": "C3", "which_is": "C in C6H16HfN2, bonded to 2 H, N and C", "atoms_like_it_with_itself": 2, "bond_lengths_ang": {"H": [1.09, 1.1], "N": [1.45], "C": [1.53]}, "height_over_the_clean_face's_outermost_heavy_atom_ang": 2.2, "binding_energy_eV": {"r²SCAN": 289.4, "HSE06": 289.43, "PBEsol": 289.41}, "shifts": [{"from": "free Hf(NEtMe)4's C bonded to 2 H, N and C", "eV": {"r²SCAN": -1.41, "HSE06": -1.43, "PBEsol": -1.42}, "initial-state_part_in_r²SCAN_eV": -0.54, "final-state_part_in_r²SCAN_eV": -0.87}], "in_r²SCAN": {"bader_charge_without_and_with_the_hole_e": [0.41, -0.74], "species'_gain_of_bader_electrons_with_the_hole": 0.13, "range_of_the_like_atoms'_initial-state_shifts_from_this_one_eV": [0.0, 0.25], "correction_for_the_hole's_images_already_included_eV": 2.45}}, {"line": "C 1s", "atom": "C4", "which_is": "C in C6H16HfN2, bonded to 3 H and N", "atoms_like_it_with_itself": 2, "bond_lengths_ang": {"H": [1.09, 1.1, 1.1], "N": [1.45]}, "height_over_the_clean_face's_outermost_heavy_atom_ang": 3.5, "binding_energy_eV": {"r²SCAN": 289.67, "HSE06": 289.67, "PBEsol": 289.64}, "shifts": [{"from": "free Hf(NEtMe)4's C bonded to 3 H and N (the mean of 4 such atoms, at 290.79 eV in r²SCAN, which lie from 290.73 to 290.92)", "eV": {"r²SCAN": -1.12, "HSE06": -1.14, "PBEsol": -1.12}, "initial-state_part_in_r²SCAN_eV": -0.46, "final-state_part_in_r²SCAN_eV": -0.66}], "in_r²SCAN": {"bader_charge_without_and_with_the_hole_e": [0.36, -0.76], "species'_gain_of_bader_electrons_with_the_hole": 0.15, "correction_for_the_hole's_images_already_included_eV": 2.57}}, {"line": "C 1s", "atom": "C5", "which_is": "C in C6H16HfN2, bonded to 3 H and C", "atoms_like_it_with_itself": 2, "bond_lengths_ang": {"H": [1.09, 1.09, 1.09], "C": [1.53]}, "height_over_the_clean_face's_outermost_heavy_atom_ang": 3.1, "binding_energy_eV": {"r²SCAN": 288.9, "HSE06": 288.91, "PBEsol": 288.92}, "shifts": [{"from": "free Hf(NEtMe)4's C bonded to 3 H and C", "eV": {"r²SCAN": -1.2, "HSE06": -1.21, "PBEsol": -1.19}, "initial-state_part_in_r²SCAN_eV": -0.39, "final-state_part_in_r²SCAN_eV": -0.81}], "in_r²SCAN": {"bader_charge_without_and_with_the_hole_e": [0.01, -1.1], "species'_gain_of_bader_electrons_with_the_hole": 0.1, "range_of_the_like_atoms'_initial-state_shifts_from_this_one_eV": [0.0, 0.12], "correction_for_the_hole's_images_already_included_eV": 2.53}}, {"line": "N 1s", "atom": "N6", "which_is": "surface N bonded to H and Si, and to Hf of the species", "atoms_like_it_with_itself": 2, "bond_lengths_ang": {"H": [1.01], "Si": [1.7], "species Hf": [2.1]}, "height_over_the_clean_face's_outermost_heavy_atom_ang": 0.1, "binding_energy_eV": {"r²SCAN": 400.54, "HSE06": 400.57, "PBEsol": 400.67}, "shifts": [{"from": "the substrate's own line", "eV": {"r²SCAN": 0.12, "HSE06": 0.13, "PBEsol": 0.12}, "initial-state_part_in_r²SCAN_eV": 0.04, "final-state_part_in_r²SCAN_eV": 0.08}], "in_r²SCAN": {"bader_charge_without_and_with_the_hole_e": [-1.78, -1.46], "correction_for_the_hole's_images_already_included_eV": 2.21}}, {"line": "N 1s", "atom": "N7", "which_is": "surface N bonded to 3 Si, and to Hf of the species", "atoms_like_it_with_itself": 1, "bond_lengths_ang": {"Si": [1.75, 1.76, 1.77], "species Hf": [2.49]}, "height_over_the_clean_face's_outermost_heavy_atom_ang": -1.2, "binding_energy_eV": {"r²SCAN": 400.71, "HSE06": 400.77, "PBEsol": 400.86}, "shifts": [{"from": "the substrate's own line", "eV": {"r²SCAN": 0.29, "HSE06": 0.34, "PBEsol": 0.31}, "initial-state_part_in_r²SCAN_eV": 0.28, "final-state_part_in_r²SCAN_eV": 0.01}], "in_r²SCAN": {"bader_charge_without_and_with_the_hole_e": [-2.29, -1.72], "correction_for_the_hole's_images_already_included_eV": 2.11}}], "agreement_of_the_functionals": {"shifts_whose_sign_they_agree_on": 8, "shifts_whose_sign_they_disagree_on": 0, "their_mean_span": "0.03 eV, or 3% of the shifts' mean size"}, "clean_face's_top_atoms'_binding_energies_in_r²SCAN_eV": ["N bonded to 2 H and Si, 0.0 Å deep: 402.16", "N bonded to H and 2 Si, 1.5 Å deep: 400.95", "N bonded to 3 Si, 1.2 Å deep: 400.59", "N bonded to 3 Si, 2.9 Å deep: 400.64"], "structure": {"about": "In Å, with z along the outward normal. The atoms with lines are numbered, and the rest of the species and the slab's nearest atoms follow.", "cell_ang": [[13.158, 0.0, 0.0], [-6.579, 11.395, 0.0], [0.0, 0.0, 23.0]], "atoms": ["Hf1 0.00 0.00 0.00", "N2 1.17 -1.17 1.20", "C3 1.49 -2.59 1.07", "C4 1.73 -0.58 2.40", "C5 0.60 -3.49 1.92", "N6 -0.82 -1.65 -1.00", "N7 -0.67 0.52 -2.34", "C -2.67 -0.71 1.85", "C -2.23 0.71 2.15", "N -1.12 1.12 1.32", "C -0.74 2.50 1.61", "H -1.85 -1.42 2.01", "H -3.01 -0.81 0.82", "H -3.49 -1.01 2.51", "H -3.09 1.39 1.99", "H -1.96 0.80 3.21", "H -1.57 3.19 1.42", "H 0.10 2.81 0.98", "H -0.45 2.63 2.66", "H -0.44 -3.42 1.59", "H 0.64 -3.22 2.98", "H 0.91 -4.54 1.83", "H 2.54 -2.76 1.35", "H 1.40 -2.89 0.03", "H 1.47 0.48 2.47", "H 2.83 -0.65 2.41", "H 1.36 -1.06 3.32", "H -1.05 -2.58 -0.67", "Si -1.35 -1.09 -2.53", "Si -1.74 1.90 -2.55", "Si 1.07 0.76 -2.56", "H -2.31 1.66 -0.28", "N 1.33 1.32 -0.97", "H -4.14 -1.96 -1.00", "H 1.42 -1.46 -1.96", "H 4.33 -2.29 -0.32", "H 3.24 -1.21 -0.93", "N -0.68 3.24 -2.64", "N -2.77 1.85 -1.17", "H 1.02 -6.27 -0.29", "N -3.04 -0.87 -2.64", "N 1.71 -0.82 -2.69", "H 0.01 -4.33 -1.90", "H -3.38 -0.21 -1.94", "H 2.29 1.52 -0.70", "H 0.04 3.23 -1.92", "N 3.86 -1.97 -1.15", "H 3.20 -3.99 -1.95", "H -1.13 4.76 -0.99", "N -0.92 -1.89 -4.01", "N -2.65 1.94 -4.02"]}, "run_times": ["the ground state of a slab in VASP, in PBEsol and then r²SCAN and then HSE06, with its answer to a field (182 atoms): 1,681 s on 16 vCPUs (AMD EPYC).", "a core hole of a slab in VASP, in PBEsol and then r²SCAN and then HSE06, 7 runs (182 atoms): 726 to 1,644 s each on 16 vCPUs (AMD EPYC, Intel Xeon)."]}